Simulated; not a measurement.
{"formula": "SrCo3Pd4O12", "space_group": "Im-3", "property": "altermagnetism and spin splitting", "method": {"name": "r²SCAN+U (U = 2.3 eV on Co)", "program": "dft", "known_error": "Its classing of a given order agreed with a second analysis for all 137 antiferromagnets in our tests, so it is as sure as the calculated order and structure."}, "notes": ["In the calculated order, spins are opposed in all of the Co–Co pairs at 3.77 Å and in none at 5.33 Å. The real crystal's pattern can be another.", "The remaining notes are on the crystal's structure and ground state.", "r²SCAN+U can choose the wrong magnetic order, or give one to a crystal that really has none."], "caution": "The crystal's structure or ground state is in some doubt; see the notes after the results.", "values": {"is_altermagnet": false, "largest_spin_moment_within_a_sphere_μB": 2.11}, "structure": {"cell": {"a": 7.535}, "sites": [["Sr", "2a", 0, 0, 0], ["Co", "6b", 0, 0.5, 0.5], ["Pd", "8c", 0.25, 0.25, 0.25], ["O", "24g", 0, 0.1725, 0.3174]], "relaxed_in": "r²SCAN+U (U = 2.3 eV on Co)", "starting_structure": "a calculated one from the Open Quantum Materials Database"}, "ground_state": {"method": "r²SCAN+U", "program": "dft", "energy_above_hull_meV_per_atom": 77, "magnetic_order": "antiferromagnetic"}, "notes_on_the_results": {"notes": ["It isn't an altermagnet, since a translation takes one spin's atoms to the other's, which makes the two spins' bands the same at every k-point. None of the orders that were searched is one.", "The remaining notes are on the crystal's structure and ground state.", "The crystal comes out as a metal with its U, which suits insulators: a U favours moments, and an order of charges or orbitals that would open a gap can be missed."]}}